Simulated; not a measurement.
{"material": "amorphous Al₅₅B₃₇Zr₈ oxide", "family": "silicate glasses and oxynitrides", "design": {"base": "Al", "second": "B", "second_percent": 37, "third": "Zr", "third_percent": 8, "fourth": null, "fourth_percent": 0, "nitrogen": 0}, "nominal_atomic_percent": {"Al": 21.65, "B": 14.57, "O": 60.63, "Zr": 3.15}, "method": "The learned potential PET-MAD-S 1.6 cooled 6 melts of about 100 atoms (starting temperature 3400 to 3600 K) at 92 to 99 K/ps, with its pressure corrected to DFT's, to 45% of their starting temperature, and then to 300 K in a few ps. r²SCAN+rVV10 then relaxed each glass's atoms and volume at 0 K. Springs kept the hot anions from pairing. So fast a quench leaves more disorder than a real glass has, and the composition may really crystallise or unmix. VASP then calculated the cells in r²SCAN+rVV10 at one k-point, without spin. A cell counts as relaxed if no force is over 0.15 eV/Å. A learned potential proposes how the ions follow a strain or a field, and directions in which it slides are pinned. That can leave one cell's modulus a fifth too high. The moduli are Voigt's averages, an upper bound. Neighbours are counted within 1.32 times the cation's usual distance to its three nearest anions, and their means are over the cations. The mean bond length averages each kind of bond's median. The formation energy is from the elements' crystals and molecules, whose runs had their own cutoff and k-meshes, with no correction. The electrons' responses are plain r²SCAN's. The spectrum is of independent electrons on a finer mesh, with the empty bands raised by HSE06's shift. Tauc's line is fitted where α is 30,000 to 200,000 per cm, and no gap is given where it ends well below the cells' lowest transitions. The index is at 633 nm, from ε∞ in a finite field, with that spectrum's dispersion.", "check_against_measurements": {"summary": "Against measurements on dense films and bulk glasses of oxides and oxynitrides, this method's mean error, and its root-mean-square error in a change, were: density 1% low and 5% (45 cases); Young's modulus 18% low and 21% (29 cases); index 1% high and 3% (34 cases); dielectric constant κ 3% low and 37% (76 cases); Tauc gap 13% low and 23% (31 cases, and 1 with no value). Over amorphous materials of all sorts, they were 1% high and 2% for 50 bond lengths, and 1% high and 13% for 53 coordination numbers. No formation energy or thermal conductivity was compared.", "properties": {"density": {"bar": "met", "least_change_taken_as_resolved": "12%"}, "Young's modulus": {"bar": "missed, with an error in a change of 21% (23% among films), against a bar of 11% and 64% for predicting no change", "least_change_taken_as_resolved": "26%"}, "refractive index": {"bar": "missed, with an error in a change of 4.1% among films, against a bar of 3.5% and 19% for predicting no change", "least_change_taken_as_resolved": "7%"}, "dielectric constant κ": {"bar": "missed, with an error in a change of 37% (45% among films), against a bar of 15% and 90% for predicting no change", "least_change_taken_as_resolved": "45%"}, "Tauc gap": {"bar": "missed, with an error in a change of 23%, against a bar of 9% and 39% for predicting no change", "least_change_taken_as_resolved": "26%"}, "mean bond length": {"bar": "missed, with an error in a change of 2.7% among films, against a bar of 2% and 22% for predicting no change", "least_change_taken_as_resolved": "4%"}, "mean coordination number": {"bar": "missed, with an error in a change of 13% (15% among films), against a bar of 10% and 69% for predicting no change", "least_change_taken_as_resolved": "17%"}}}, "density_g_per_cm3": {"mean": 2.988, "standard_error": 0.054, "cells": 6}, "youngs_modulus_gpa": {"mean": 116.494, "standard_error": 8.42, "cells": 6}, "refractive_index": {"mean": 1.676, "standard_error": 0.009, "cells": 4}, "static_dielectric_constant": {"mean": 7.863, "standard_error": 0.42, "cells": 4}, "tauc_gap_ev": {"mean": 5.93, "standard_error": 0.079, "cells": 4}, "mean_coordination": {"mean": 4.238, "standard_error": 0.043, "cells": 6}, "mean_bond_length_angstrom": {"mean": 1.737, "standard_error": 0.006, "cells": 6}, "formation_energy_ev_per_atom": {"mean": -2.987, "standard_error": 0.009, "cells": 6}, "reuss_lower_bound_on_youngs_modulus_gpa": 106.927, "neighbours": {"Al": {"O": {"number": 4.628, "median_distance_angstrom": 1.812}}, "B": {"O": {"number": 3.161, "median_distance_angstrom": 1.386}}, "O": {"Al": {"number": 1.649, "median_distance_angstrom": 1.812}, "B": {"number": 0.76, "median_distance_angstrom": 1.386}, "Zr": {"number": 0.343, "median_distance_angstrom": 2.155}}, "Zr": {"O": {"number": 6.526, "median_distance_angstrom": 2.155}}}, "spectrum": {"note": "Near and below the gap it includes the defect states that so fast a quench leaves.", "photon_energy_ev": [4.9, 5.4, 5.9, 6.4, 6.9, 7.4, 7.9, 8.4, 8.9], "epsilon_2": [0.0, 0.0, 0.006, 0.137, 0.332, 0.699, 1.024, 1.186, 1.426]}, "notes_on_the_results": {"remarks": ["HSE06's highest filled and lowest empty levels at Γ, which may be a defect's, lie 5.76, 5.76, 5.89, 6.08 eV apart in the cells. It puts the six levels on each side of the gap 1.25 eV further apart, on average, than r²SCAN does.", "Tauc's line is fitted to the cells' mean r²SCAN spectrum of independent electrons, raised by that much, where α is 30,000 to 200,000 cm⁻¹. α first reaches 10,000 cm⁻¹ at 6.25 eV and 100,000 cm⁻¹ at 7.15 eV.", "The cells' own indices are 1.681, 1.681, 1.692, 1.649, and those cells' mean density is 3.061 g/cm³."]}, "run_times": ["melt and quench on the learned potential PET-MAD-S 1.6 (with VASP's single points, to correct its pressure), 6 runs (99 to 102 atoms): 5,768 to 6,021 s each on 4 vCPUs (AMD EPYC).", "r²SCAN+rVV10 relaxation in VASP, 6 runs (99 to 102 atoms): 191 to 746 s each on 16 vCPUs (AMD EPYC, Intel Xeon).", "r²SCAN response to a field in VASP, 4 runs (99 atoms): 551 to 1,464 s each on 16 vCPUs (AMD EPYC, Intel Xeon).", "r²SCAN+rVV10 force constants in VASP, 4 runs (99 atoms): 370 to 616 s each on 16 vCPUs (AMD EPYC, Intel Xeon).", "r²SCAN+rVV10 elastic constants in VASP, 6 runs (99 to 102 atoms): 569 to 1,193 s each on 16 vCPUs (AMD EPYC, Intel Xeon).", "HSE06 levels in VASP, 4 runs (99 atoms): 100 to 129 s each on 16 vCPUs (AMD EPYC, Intel Xeon).", "r²SCAN optical spectrum in VASP, 4 runs (99 atoms): 388 to 567 s each on 16 vCPUs (AMD EPYC, Intel Xeon)."]}